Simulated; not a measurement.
{"material": "amorphous Sn₃₁Zn₃₀Mg₂₄Ga₁₅ oxide", "nominal_atomic_percent": {"Ga": 6.29, "Mg": 10.06, "O": 58.07, "Sn": 13.0, "Zn": 12.58}, "how_its_cells_were_made": "The learned potential PET-MAD-S 1.6 cooled 6 melts of about 99 atoms (starting temperature 3100 to 3600 K) at 67 to 79 K/ps, with its pressure corrected to DFT's, to 45% of their starting temperature, and then to 300 K in a few ps. VASP, in r²SCAN+rVV10 without spin, then relaxed each glass's atoms and volume at 0 K. Springs kept the hot anions from pairing. So fast a quench leaves more disorder than a real glass has, and the composition may really crystallise or unmix.", "cell": "Number 3 of 6. One cell's values scatter about the glass's.", "atoms_in_the_cell": {"Ga": 6, "Mg": 10, "O": 58, "Sn": 13, "Zn": 13}, "structure": {"method": "A learned potential's quench, last relaxed in r²SCAN+rVV10 by our DFT code.", "cubic_cell_side_angstrom": 10.708, "positions_angstrom": {"Ga": [[10.18, 5.21, 8.89], [5.39, 2.39, 1.13], [1.55, 10.51, 3.65], [0.27, 6.66, 1.15], [4.9, 3.71, 6.7], [4.71, 10.16, 0.65]], "Mg": [[3.56, 9.49, 5.58], [2.38, 3.49, 8.2], [1.95, 1.42, 6.04], [6.85, 8.78, 5.44], [8.39, 9.91, 8.62], [4.09, 0.67, 8.01], [5.33, 8.94, 8.4], [9.1, 8.16, 2.8], [1.68, 4.38, 0.37], [2.92, 6.43, 8.29]], "O": [[3.89, 4.7, 7.94], [8.41, 2.13, 5.78], [4.97, 4.94, 5.26], [1.65, 2.66, 10.02], [0.59, 8.46, 1.35], [4.99, 7.16, 7.7], [1.03, 0.47, 2.02], [7.48, 7.68, 3.79], [0.15, 5.39, 10.56], [4.5, 10.22, 9.57], [5.64, 2.83, 9.94], [2.02, 8.82, 4.13], [4.0, 1.12, 1.18], [7.52, 1.07, 8.39], [0.84, 2.43, 7.36], [1.06, 5.11, 7.97], [8.76, 6.35, 8.89], [7.36, 7.0, 6.26], [9.23, 9.11, 10.25], [6.94, 1.21, 0.74], [8.0, 3.93, 0.56], [6.62, 7.3, 1.23], [10.09, 7.24, 4.25], [9.15, 6.72, 1.44], [7.08, 8.37, 8.99], [3.83, 8.59, 1.22], [5.34, 10.28, 6.86], [3.57, 2.31, 7.09], [5.22, 4.16, 1.58], [9.58, 1.33, 10.61], [9.3, 3.35, 8.82], [10.29, 10.68, 8.09], [9.39, 4.98, 6.19], [1.7, 5.79, 2.04], [6.63, 4.31, 7.48], [2.79, 7.56, 6.45], [1.53, 5.52, 5.01], [4.45, 6.46, 2.84], [1.97, 7.93, 9.25], [3.18, 5.48, 10.36], [0.79, 2.98, 4.79], [0.37, 3.57, 1.98], [3.27, 3.32, 3.26], [8.97, 10.0, 2.25], [5.97, 2.02, 3.0], [0.29, 0.27, 4.97], [5.02, 8.41, 4.74], [8.09, 9.78, 6.67], [8.09, 4.63, 3.57], [5.95, 9.84, 2.03], [3.03, 0.54, 4.54], [0.15, 8.41, 6.76], [1.26, 10.5, 10.14], [2.5, 10.45, 7.18], [6.36, 5.8, 9.89], [7.08, 10.59, 4.48], [5.76, 2.31, 5.63], [8.75, 2.02, 3.04]], "Sn": [[7.36, 0.49, 2.62], [1.17, 7.46, 5.27], [5.61, 8.03, 2.84], [1.59, 4.28, 3.47], [7.64, 2.36, 9.92], [6.78, 6.29, 8.02], [6.94, 0.77, 6.35], [10.33, 10.25, 0.79], [9.15, 3.7, 2.08], [0.03, 1.77, 9.01], [8.49, 6.18, 4.88], [8.05, 7.46, 10.51], [1.2, 9.4, 8.21]], "Zn": [[3.53, 6.49, 1.2], [9.87, 9.99, 6.1], [4.8, 4.58, 9.7], [8.35, 3.58, 7.04], [0.51, 4.27, 6.28], [9.95, 1.84, 4.6], [2.19, 1.27, 0.62], [6.55, 5.35, 1.06], [4.47, 6.72, 5.78], [2.22, 8.77, 0.25], [7.11, 3.03, 4.36], [4.75, 4.63, 3.4], [4.34, 1.78, 4.03]]}}, "density": {"method": "The volume that VASP's r²SCAN+rVV10 gave after the learned potential's quench.", "known_error": "It was 4% from the measured density (root mean square) in 45 oxide glasses and dense films.", "g_per_cm3": 5.39}, "thermal_conductivity": {"method": "Calculated by the harmonic theory of Allen and Feldman, in r²SCAN+rVV10 without spin, by our plane-wave PAW DFT code. That relaxed the cell's atoms again at its volume, to 0.003 eV/Å, and found its force constants by perturbation theory, at 500 eV and Γ. They were interpolated to 4×4×4 wavevectors, with the long-ranged forces of the Born charges. A mode's diffusivity sums its couplings to the others by the heat flux, and we gave that sum's delta function a Gaussian's standard deviation of 1.1 meV, which is four spacings of the lower half of the modes. The modes have Bose–Einstein statistics, and the structure is frozen at every temperature. Anharmonicity, the long free paths of sound waves, any electrons' heat and a film's interfaces are left out.", "known_error": "It usually reads low, and it failed its check on films. For about 55 bulk oxide glasses at room temperature, it gave a median 0.8 of the measured value, and 0.65 to 1.1 for eight in ten. About a quarter of those were measured as diffusivities, which we multiplied by our own heat capacities. For 19 oxide and nitride films the median was 0.8 too, but that range was 0.5 to 1.6, and it predicted the changes between one laboratory's films no better than assuming none. In–Zn and In–Ga–Zn oxides read 0.45 to 0.75, and no oxide of Hf or Zr could be checked. Other temperatures are nearly unchecked, and the cold values can be much lower still, as Si₃N₄'s was at 100 K.", "at_300_k_w_per_m_k": 0.84, "along_x_y_and_z_at_300_k_w_per_m_k": [0.818, 0.83, 0.873], "by_temperature_w_per_m_k": {"100 K": 0.455, "150 K": 0.612, "200 K": 0.717, "250 K": 0.79, "300 K": 0.84, "400 K": 0.902, "500 K": 0.935, "600 K": 0.955}}, "dielectric_response": {"method": "Perturbation theory in r²SCAN+rVV10 by our DFT code, on a shifted 2×2×2 mesh, with the ions' part from the harmonic modes at Γ. One soft mode can dominate that part in a cell.", "known_error": "These weren't themselves checked against measurements. In 356 oxide cells both constants were a median 2% above those of a method in VASP, whose static constant erred by about 25% against measured oxides. That one was 1.6 to 1.8 times too high for five of nine films with much La or Zr, and only 0.4 to 0.6 of the four highest measured constants, those of Nb₂O₅, SrTa₂O₆, LaLuO₃ and a bismuth borate.", "electronic_dielectric_constant": 3.89, "static_dielectric_constant": 12.4, "mean_born_charges_e": {"Ga": 2.88, "Mg": 2.1, "O": -2.0, "Sn": 3.9, "Zn": 2.08}}, "run_times": ["r²SCAN+rVV10 relaxation, perturbation theory with a field and Allen–Feldman sums in our DFT code (100 atoms): 718 s on 16 vCPUs (AMD EPYC)."]}